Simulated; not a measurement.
{"fragment": "cyclo[CH(O)CH2CH2CHCHCH]", "formula": "C6H8O", "face": "Ru(10-11)", "about": "Part of a network of reactions for the thermal atomic layer deposition of Ru on itself. The slab was cut from the crystal at rev-vdW-DF2's lattice (a = 2.711, c = 4.276 Å), and is 6.5 Å thick, with its lowest 50% of atoms held. In rev-vdW-DF2 its surface energy is 10% above that of the lowest face that was tried, (0001). In rev-vdW-DF2's tests of this slab with Cl, CO and an adatom, a finer k-mesh than the energies' moved an energy of adsorption by up to 0.02 eV (1.0%), a wider cell (where the site was the same) by 0.008 eV (0.4%), and more held layers by 0.09 eV (4.8%), where the percentages are of those energies' mean size.", "method": "Plane-wave PAW DFT. rev-vdW-DF2 made the structures and vibrations, from starts that learned potentials proposed, and r²SCAN+rVV10, optB88-vdW and RPBE are single points on those structures. optB88-vdW is close kin to rev-vdW-DF2, so their agreement shows little, and RPBE has no dispersion, so it binds large fragments too weakly. A star marks what is adsorbed. Each fragment is alone in its cell on a clean face, where a film that grows is crowded and rough. Energies are electronic, with no zero-point energy unless they say so. The slab is Ru56, with its lowest 28 atoms held, in a cell of 0.93 nm² by 25 Å, with a dipole correction. Its k-mesh is 2×2 shifted for structures and 3×3 for energies, which are extrapolated from a Gaussian smearing of 0.2 eV. Each energy had a search for lower electronic states. rev-vdW-DF2's also tested for a magnet, and the other methods have spin only where it found one. Free molecules and solids were relaxed in rev-vdW-DF2 too, in cells and meshes of their own, and each method has one cutoff for them and the slab. Atoms count as bonded within 1.22 times the sum of their covalent radii plus 0.1 Å, and hollows of different stacking aren't told apart. Wavenumbers are with the slab held still, so by the reduced mass the stretch of a bond to one of its atoms is too low, by up to about half where that atom is much the lighter.", "search": "The learned potential PET-MAD relaxed 112 starts, which were made by docking it at random sites. It then tried 96 changes to the lowest. Another learned potential relaxed 144 more starts. DFT relaxed 5 of the proposed structures.", "known_errors": ["Against 9 binding energies of H, O and small molecules on Ru, Rh and Ir, derived from measurements, the mean absolute error was 0.33 eV (29% of the mean size) in rev-vdW-DF2, 0.49 (43%) in r²SCAN+rVV10, 0.33 (29%) in optB88-vdW and 0.29 (25%) in RPBE. In rev-vdW-DF2, all of them were too strong. RPBE's error is mostly that of NH₃ and two alkanes, which it binds too weakly or not at all. In rev-vdW-DF2, 7 differences between them of over 0.2 eV (0.61 on average) were 25% off, and 100% had the right sign. So rev-vdW-DF2 missed our pass mark (0.2 eV and 25%, with differences under 50% off and 85% right in sign). Trends between faces are barely tested. No measured case had a halogen, a precursor or a large ligand, or was on Mo or a compound.", "A random 75 early fragments were searched again, about three times as hard and from another seed. In rev-vdW-DF2 that found a state over 0.1 eV lower (3% of a mean formation energy) in 6 of them, by at most 0.8 eV. The larger ones among them had had about 50 to 65 starts on PET-MAD, where later ones have 112."], "first_starts_that_became_something_else_on_PET-MAD": {"cyclo[C(O)CH2CH2CHCHCH]* + H*": 11, "cyclo[CCHCH(O)CH2CH2CH]* + H*": 9, "[CH]1[CH][CH]2[O][CH]2[CH2][CH2]1*": 3, "CHCHCHCH2CH2CHO*": 3, "others": 11}, "formation_energy_eV": {"reaction": "H2O(g) + 6 CH4(g) → cyclo[CH(O)CH2CH2CHCHCH]* + 9 H2(g)", "rev-vdW-DF2": 4.08, "r²SCAN+rVV10": 4.53, "optB88-vdW": 4.11, "RPBE": 6.79, "range": "2.71 eV, 56% of their mean size (0.45 eV without RPBE)", "signs": "agree"}, "in_rev-vdW-DF2": {"bonded": "O to 2 Ru; C to 2 Ru; H to 1 Ru; C to 1 Ru (×2)", "bonds_to_the_slab_Å": {"O1–Ru(s)": [2.08, 2.08], "C4–Ru(s)": [2.22, 2.31], "H5–Ru(s)": [2.0], "C6–Ru(s)": [2.11], "C8–Ru(s)": [2.25]}, "own_bonds_Å": {"O1–C2": 1.44, "C2–C4": 1.53, "C4–H5": 1.14, "C4–C6": 1.46, "C6–C8": 1.43, "C8–C10": 1.52, "C2–C13": 1.53, "C10–C13": 1.53}, "bader_charge_e": -0.76, "bader_charges_e": {"O1": -0.98, "C2": 0.49, "C4": -0.23, "C6": -0.12, "C8": -0.11, "C10": 0.04, "C13": 0.04}, "work_function_eV": {"clean": 5.2, "with_it": 4.18}, "d_band_centre_of_the_bonded_atoms_when_clean_eV": -1.38, "largest_move_of_a_slab_atom_Å": 0.19, "wavenumbers_cm-1": "92 98 147 204 248 292 332 351 438 468 516 547 608 716 792 806 841 853 876 923 935 990 1010 1051 1072 1098 1159 1164 1224 1269 1280 1303 1312 1332 1373 1416 1420 2484 2852 2891 2912 2921 2939 2986 3018", "poses_and_their_eV_above_it_on_the_structures_mesh": [["O to 2 Ru; C to 2 Ru; H to 1 Ru; C to 1 Ru (×2)", 0.0], ["O to 2 Ru; C to 1 Ru (×2); C to 2 Ru", 0.0], ["O to 2 Ru; C to 1 Ru (×3); H to 1 Ru", 0.02], ["O to 2 Ru; C to 1 Ru (×3)", 0.02], ["O to 2 Ru; C to 1 Ru; C to 2 Ru (×2); H to 1 Ru (×2)", 0.17]], "structure_Å": "O1 0.00 0.00 1.49; C2 0.09 1.09 2.43; H3 1.08 0.97 2.90; C4 0.04 2.46 1.76; H5 1.06 2.98 1.73; C6 -1.04 3.38 2.10; H7 -0.85 4.46 2.23; C8 -2.31 2.75 2.29; H9 -3.17 3.41 2.43; C10 -2.38 1.41 3.00; H11 -3.06 1.51 3.87; H12 -2.84 0.63 2.37; C13 -1.00 0.96 3.49; H14 -0.69 1.58 4.34; H15 -1.03 -0.09 3.83; Ru(s) 1.17 -0.09 -0.23; Ru(s) -1.52 -0.13 0.08; Ru(s) 1.19 2.64 -0.24; Ru(s) -1.51 2.63 0.19"}, "run_times": ["a search for a fragment's poses with the learned potential PET-MAD (71 atoms): 443 s on 16 vCPUs (AMD EPYC).", "relaxations with a learned potential, and not DFT (71 atoms): 25 s on one shared H100.", "rev-vdW-DF2 relaxation of a slab, 6 runs (56 to 71 atoms): 27 to 150 s each on 16 vCPUs (AMD EPYC, Intel Xeon).", "rev-vdW-DF2 single point on a slab, with a search for lower electronic states, 3 runs (56 to 71 atoms): 19 to 462 s each on 16 vCPUs (AMD EPYC, Intel Xeon).", "r²SCAN+rVV10 single point on a slab, with a search for lower electronic states, 2 runs (56 to 71 atoms): 107 to 209 s each on 16 vCPUs (AMD EPYC).", "optB88-vdW single point on a slab, with a search for lower electronic states, 2 runs (56 to 71 atoms): 68 to 97 s each on 16 vCPUs (Intel Xeon).", "RPBE single point on a slab, with a search for lower electronic states, 2 runs (56 to 71 atoms): 29 to 41 s each on 16 vCPUs (AMD EPYC).", "rev-vdW-DF2 force constants of an adsorbate by finite differences in the DFT code, 3 runs (71 atoms): 388 to 455 s each on 16 vCPUs (AMD EPYC)."]}